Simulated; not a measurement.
{"formula": "VPdPt6", "space_group": "P4/mmm", "property": "magnetic ground state among collinear orders", "method": {"name": "r²SCAN", "program": "dft", "known_error": "On metals of V to Ni other than oxides and halides in our tests, it told rightly whether a magnet has a net moment or is an antiferromagnet in 82 of 96, made strong magnets' net moments 14% too large on average, and gave moments to 13 of 22 that have no magnetic order. Its competing phases and elements may have used any of our builds. Put on one zero, their energies agreed within 0.13 meV per atom in nine of ten, but about one magnetic run in fifty ended in another state."}, "notes": ["The moments are spins alone, and a site's is that within a sphere whose radius is about 0.4 of its atom's shortest bond.", "The values with spin–orbit coupling rest on a further run, with no atom moved and the spins started along c. All the others leave it out.", "Plain r²SCAN's moments in the antiferromagnetic metals that we tested were about right where the measured ones are large, but 1 to 2 μB too high where those are about 2 μB or less. Plain r²SCAN also gives moments, small or large, to many metals that have no magnetic order."], "caution": "Some of these results are doubtful; see the notes after them.", "values": {"magnetic_order": "antiferromagnetic", "kind_of_order_is_decided_in_this_method": true, "net_moment_μB_per_formula_unit": 0.0, "site_moments_μB": {"V": [1.25, -1.25], "Pd": [0.11, -0.11, 0.0]}, "with_spin_orbit": {"sizes_of_spin_moments_μB": {"V": 1.24}}, "without_it_on_the_same_k_points": {"sizes_of_spin_moments_μB": {"V": 1.21}}, "list_of_orders": [{"order": "the ground state's order (spins opposed in all of the V–V pairs at 3.89 Å and half at 7.88 Å)", "energy_meV_per_magnetic_atom": -20}, {"order": "spins opposed in all of the V–V pairs at 3.89 Å and none at 7.88 Å", "energy_meV_per_magnetic_atom": -14.4}, {"order": "spins opposed in all of the V–V pairs at 3.89 Å and all at 7.88 Å", "energy_meV_per_magnetic_atom": -7.2}, {"order": "parallel spins", "energy_meV_per_magnetic_atom": 0}]}, "structure": {"cell": {"a": 3.9, "c": 7.844}, "sites": [["V", "1a", 0, 0, 0], ["Pd", "1b", 0, 0, 0.5], ["Pt", "1c", 0.5, 0.5, 0], ["Pt", "1d", 0.5, 0.5, 0.5], ["Pt", "4i", 0, 0.5, 0.2412]], "relaxed_in": "r²SCAN", "starting_structure": "a calculated one from the Alexandria database"}, "ground_state": {"method": "r²SCAN", "program": "dft", "energy_above_hull_meV_per_atom": 0}, "notes_on_the_results": {"notes": ["By their coarse meshes of k-points, the list's energies can be several meV off.", "Spins are opposed in all of the V–V pairs at 3.90 Å and in none at 5.51 Å.", "This is the lowest state found from eight collinear starts. The list's distances and energies, per V, are from rougher runs with fewer k-points, on the structure relaxed from parallel spins. With the two compared states relaxed and with the full k-points, this state lies 18.7 meV per V below parallel spins. The list leaves out further states, from +0.3 up."]}}